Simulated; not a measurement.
{"formula": "Ag2TiSnS4", "space_group": "Pmn2_1", "property": "lattice thermal conductivity", "of": {"temperature_K": 300}, "method": {"name": "the phonons' Boltzmann equation with three-phonon, four-phonon and isotope scattering, and wave-like tunnelling between branches, on forces from r²SCAN", "program": "The DFT code, phono3py 4.13 and FourPhonon 1.3, with our own scripts for the force constants", "known_error": "In our tests near 300 K, some in PBEsol, crystals that were too anharmonic for this method or had imaginary modes came out at 0.3 to 4 times the measured value."}, "notes": ["The crystal is taken as perfectly ordered, and any mixing of its elements on one kind of site, as in a solid solution, would usually lower the conductivity, and greatly if their masses differ widely.", "Wavevectors q are in the reciprocal axes of the conventional cell.", "The values leave out spin–orbit coupling.", "The remaining notes are on the crystal's structure and ground state.", "r²SCAN puts Cu's and Ag's filled d levels too high, so such a compound's gap is typically 0.6 to 1.1 eV too narrow, and can close."], "caution": "Some of these results are doubtful; see the notes after them.", "structure": {"cell": {"a": 9.053, "b": 6.612, "c": 6.393}, "sites": [["Ag", "4b", 0.2527, 0.1995, 0], ["Ti", "2a", 0, 0.6622, 0.0112], ["Sn", "2a", 0, 0.2623, 0.4764], ["S", "2a", 0, 0.3382, 0.8866], ["S", "2a", 0, 0.6463, 0.3752], ["S", "4b", 0.2017, 0.8254, 0.8952]], "relaxed_in": "r²SCAN", "starting_structure": "a calculated one from the Alexandria database"}, "values": {"conductivity_W_per_m_K": null}, "ground_state": {"method": "r²SCAN", "program": "dft", "energy_above_hull_meV_per_atom": 68, "magnetic_order": "none"}, "notes_on_the_results": {"notes": ["The conductivity isn't settled, since at 300 K the calculated widths of its phonons are on average 10.3% of their frequencies, and we trust this perturbation theory only up to 8%. The fitted force constants give no imaginary phonon.", "The solution itself came to 0.50 W/(m K), as a mean over directions. That and the figures below may be far off, and count as no values. In our tests, crystals that were too anharmonic mostly came out at 0.4 to 0.9 times their measured conductivities, but CuI at 4 times. The force constants were fitted to the forces in 86 randomly displaced supercells, with Born charges found by perturbation theory with r²SCAN.", "By direction, the solution came to 0.76 W/(m K) along a, 0.35 along b and 0.39 along c.", "The heat capacity is 1.60 MJ/(m³ K). In displacements as large as classical thermal motion's, the cubic forces are 25% of the harmonic ones. The strongest bonds set that figure, which says little of a loosely held atom. Over all the modes, most of which carry little heat, the phonons' widths are on average 10.3% of their frequencies. Four-phonon collisions make 28% of the scattering of those that carry the heat.", "Half of the heat is carried by phonons below 27 cm⁻¹, and nine tenths below 152, in a spectrum that reaches 451 and whose widest gap runs from 243 to 352. Half is carried by free paths of over 2.4 nm, in modes that hold 1.7% of the heat capacity. Half is carried by phonons that are faster than 1.4 km/s, and half by those that live longer than 2.6 ps. These medians follow whichever modes still carry the heat, so more scattering can raise them. Those figures are of the mean over directions. In the worst one, half of the heat is carried by modes that hold 0.19% of the heat capacity, and the carriers' velocities have a median component that way of 0.93 km/s, and their lifetimes a median of 8.5 ps. In the best, those are 1.9%, 1.4 km/s and 1.1 ps.", "By frequency, in steps of 25 cm⁻¹ from zero, the shares of the heat are 49, 11, 13, 3, 8, 5, 3, 2 and 1%, with 4% above 225. By branch, counted from the lowest at each wavevector, the first 6 carry 19, 26, 8, 2, 1 and 1%, and the other 42 together 43%.", "These are the 8 modes with the largest shares of the heat on this mesh of 405 wavevectors, each with its number of equivalent wavevectors, its frequency, speed and lifetime, and their joint share: branch 2 at q = (0, 0, 1/9), ×2, 9 cm⁻¹, 1.4 km/s, 60 ps, 3.8%; branch 2 at q = (0, 1/9, 1/9), ×4, 13 cm⁻¹, 1.8 km/s, 20 ps, 3.5%; branch 3 at q = (0, 1/9, 0), ×2, 17 cm⁻¹, 2.9 km/s, 12 ps, 3.0%; branch 2 at q = (0, 1/9, 0), ×2, 7 cm⁻¹, 1.3 km/s, 56 ps, 2.9%; branch 2 at q = (1/5, 0, 0), ×2, 12 cm⁻¹, 1.6 km/s, 23 ps, 2.7%; branch 1 at q = (1/5, 0, 0), ×2, 11 cm⁻¹, 1.4 km/s, 27 ps, 2.5%; branch 2 at q = (1/5, 1/9, 0), ×4, 16 cm⁻¹, 1.4 km/s, 16 ps, 2.1%; branch 2 at q = (1/5, 1/9, 1/9), ×8, 16 cm⁻¹, 1.3 km/s, 9.3 ps, 1.9%. The modes nearest Γ also stand for the longer waves that the mesh misses, so their shares, and those of the lowest frequencies, depend on the mesh. The four-phonon rates are sampled at random, so the lifetime and share of a mode that is scattered mostly that way can be far off.", "It would be 29% higher without four-phonon scattering, the same with one isotope of each element, and the same by relaxation times. Tunnelling between modes gives 45% of it, or 0.22 W/(m K), which is left out of the shares of the heat above. Our own correction for the longest sound waves, which phono3py's mesh samples poorly, gives 7% of the conductivity. In grains of 100 nm, whose walls scatter every phonon, it is 0.47 W/(m K), or 94% as much. That includes 0.23 W/(m K) of tunnelling, which was calculated again with the walls' scattering added to the modes' widths. Of the heat in those grains, tunnelling aside, half is carried below 33 cm⁻¹ and nine tenths below 168, and the lowest three branches carry 47%. With tunnelling, the conductivity within such a grain is 0.73 W/(m K) along a, 0.32 along b and 0.36 along c. Tunnelling isn't calculated again for the mean values without four-phonon scattering and with one isotope of each element, but is held at 0.22 W/(m K).", "By the fitted force constants, the lowest optical mode at Γ is 27 cm⁻¹, moving the atoms mostly along a, with 75% of its kinetic energy on Ag and 21% on S; and the lowest mode of the waves that double the cell, at q = (1/2, 0, 1/2), is 16 cm⁻¹, with 52% of its kinetic energy on Sn, 26% on Ag and 18% on S. Under 40 cm⁻¹ the fit can be off by tens of cm⁻¹, and can hide a weak instability. A mode can be low because its atoms are heavy, so these shares needn't show which atom is held most loosely.", "At 300 K its phonons are strongly damped. Heat then also shifts their frequencies, which is left out, and can change the value by a third or more.", "A separate calculation of its harmonic spectrum, by frozen waves, found no imaginary mode at its own wavevectors."]}, "run_times": {"this_property": ["Drawing of randomly displaced supercells: 2 s on 4 vCPUs (AMD EPYC).", "r²SCAN single point, 90 runs: from 5 s (48 atoms, 6 k-points) to 73 s (80 atoms, 2×2×2 k-mesh) on 16 vCPUs, summing to 33 min.", "r²SCAN DFPT permittivity and Born charges with their ground state (16 atoms, 72 k-points, further k-points of its own for the field's response): 26 s on 16 vCPUs (AMD EPYC).", "phono3py and FourPhonon, phonon Boltzmann transport with three-phonon scattering and randomly sampled four-phonon processes, after a fit of force constants to given forces (16 atoms, 405 three-phonon q-points): 3.9 min on 16 vCPUs (Intel Xeon).", "Together these used 9.8 vCPU-hours."]}}